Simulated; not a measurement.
{"formula": "C11H15ClN2O3S", "space_group": "P-1", "property": "band gap", "method": {"name": "HSE06, without phonons or spin–orbit coupling, but for the values that name the coupling", "program": "dft", "known_error": "In our tests on crystals of molecules or rare-gas atoms, HSE06's gap was 2 to 4.6 eV narrower than our G₀W₀'s and 3.8 narrower than one measured band gap, though 0.3 above one edge of absorption."}, "notes": ["Coordinates of k are in the reciprocal axes of the conventional cell."], "values": {"band_gap_eV": 4.47, "gap_type": "indirect, but nearly direct", "valence_top_at": "zone-boundary point k = (0, 0.5, 0)", "conduction_bottom_at": "zone-boundary point k = (0.5, 0, −0.5)", "least_direct_gap_eV": 4.49, "least_direct_gap_at": "zone-boundary point k = (0.5, 0, −0.5)", "band_gap_with_spin_orbit_eV": 4.47}, "structure": {"cell": {"a": 8.347, "b": 8.444, "c": 10.254, "alpha": 75.62, "beta": 85.82, "gamma": 62.54}, "sites": [["C", "2i", -0.0034, 0.1259, 0.0978], ["C", "2i", 0.0638, 0.4424, 0.8061], ["C", "2i", 0.1077, 0.315, 0.9316], ["C", "2i", 0.1436, 0.0195, 0.7178], ["C", "2i", 0.1727, 0.8888, 0.8559], ["C", "2i", 0.1906, 0.4931, 0.7409], ["C", "2i", 0.2796, 0.1821, 0.5408], ["C", "2i", 0.2796, 0.2427, 0.9933], ["C", "2i", 0.3101, 0.0443, 0.6743], ["C", "2i", 0.3627, 0.4166, 0.8016], ["C", "2i", 0.4053, 0.2941, 0.9278], ["H", "2i", 0.0715, 0.4963, 0.2391], ["H", "2i", 0.0304, 0.1535, 0.7198], ["H", "2i", 0.105, 0.9684, 0.6436], ["H", "2i", 0.1531, 0.6506, 0.0525], ["H", "2i", 0.1549, 0.5939, 0.6449], ["H", "2i", 0.1641, 0.3148, 0.5412], ["H", "2i", 0.2117, 0.9388, 0.931], ["H", "2i", 0.2834, 0.7519, 0.8579], ["H", "2i", 0.2531, 0.805, 0.2798], ["H", "2i", 0.3133, 0.15, 0.092], ["H", "2i", 0.3488, 0.0962, 0.7484], ["H", "2i", 0.373, 0.6837, 0.4333], ["H", "2i", 0.3984, 0.2017, 0.5113], ["H", "2i", 0.4249, 0.9127, 0.67], ["H", "2i", 0.4633, 0.7593, 0.0236], ["O", "2i", 0.1472, 0.0108, 0.1491], ["O", "2i", 0.3736, 0.515, 0.1684], ["O", "2i", 0.4377, 0.6412, 0.6174], ["N", "2i", 0.0267, 0.7294, 0.0078], ["N", "2i", 0.3271, 0.6796, 0.3453], ["S", "2i", 0.4709, 0.5226, 0.2759], ["Cl", "2i", 0.2272, 0.1097, 0.4038]], "relaxed_in": "r²SCAN+rVV10", "starting_structure": "a measured one from the Crystallography Open Database"}, "ground_state": {"method": "r²SCAN+rVV10", "program": "dft", "energy_above_hull_meV_per_atom": 202, "band_gap_eV": 3.67, "magnetic_order": "none"}, "notes_on_the_results": {"notes": ["Spin–orbit coupling doesn't change the gap in r²SCAN on this structure, and so is taken not to change HSE06's.", "The remaining notes are on the crystal's structure and ground state.", "Its volume ends 7% smaller than in the measured structure from which it began. The calculation leaves out thermal and zero-point expansion."]}, "run_times": {"this_property": ["HSE06 single point with band energies (66 atoms, 12 k-points, bands at 6 k-points): 26 s on 32 vCPUs (AMD EPYC).", "r²SCAN single point, 2 runs (66 atoms): 15 s (18 k-points) and 26 s (75 k-points) on 16 vCPUs.", "r²SCAN single point with band energies, 2 runs (66 atoms, 18 k-points): 14 s (bands at 31 k-points) and 32 s (bands at 97 k-points) on 16 vCPUs (AMD EPYC).", "r²SCAN+SOC single point with band energies (66 atoms, 18 k-points, with a search for the band edges over many further k-points): 20 s on 16 vCPUs (AMD EPYC).", "Together these used 42 vCPU-minutes.", "Of these, the runs added for a study of the band edges with spin–orbit coupling (methods run: r²SCAN, r²SCAN+SOC) used 29 vCPU-minutes.", "A calculation may also rest on runs that weren't added for it."]}}